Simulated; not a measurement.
{"formula": "La2NiC4", "space_group": "Ibam", "property": "plasma frequency and Fermi velocity", "method": {"name": "r²SCAN", "program": "The DFT code and BoltzTraP2 26.3.1", "known_error": "In our tests on 28 metals, its plasma frequencies missed the measured ones by 13% in the median and were mostly too high, most of all in the magnets Fe and FeSn, at 1.7 and 2.6 times the measured."}, "notes": ["BoltzTraP2 interpolated the bands from 497 irreducible k-points. The sums over the Fermi surface are at 300 K, without spin–orbit coupling. The plasma frequency is Drude's, unscreened. All electrons are taken to have one mean free path λ, which isn't calculated. Correlations that make electrons heavier are left out."], "structure": {"cell": {"a": 7.441, "b": 10.733, "c": 5.349}, "sites": [["La", "8j", 0.1799, 0.3572, 0], ["Ni", "4a", 0, 0, 0.25], ["C", "8j", 0.1643, 0.619, 0], ["C", "8j", 0.1657, 0.0812, 0]], "relaxed_in": "r²SCAN", "starting_structure": "a calculated one from the Alexandria database"}, "values": {"plasma_frequency_eV": 2.56, "rms_fermi_velocity_1e5_m_per_s": 3.91, "resistivity_times_mean_free_path_1e-16_ohm_m2": 30.6, "lowest_plasma_frequency_eV": 2.05, "highest_plasma_frequency_eV": 3.08, "resistivity_times_mean_free_path_along_best_axis_1e-16_ohm_m2": 22.7, "resistivity_times_mean_free_path_along_worst_axis_1e-16_ohm_m2": 41.8}, "ground_state": {"method": "r²SCAN", "program": "dft", "energy_above_hull_meV_per_atom": 68, "magnetic_order": "none"}, "notes_on_the_results": {"notes": ["The plasma frequency is 3.08 eV along a, 2.46 along b and 2.05 along c, with a root mean square of 2.56. On their own k-mesh, these sums have 0.25 states per eV and atom at the Fermi level.", "The resistivity times λ is 22.7 × 10⁻¹⁶ Ω m² along a, 33.2 along b and 41.8 along c, with a harmonic mean of 30.6."]}, "run_times": {"this_property": ["r²SCAN single point with band energies, 5 runs (14 atoms, 240 k-points): from 11 s (bands at 77 k-points) to 23 s (bands at 497 k-points) on 16 vCPUs (AMD EPYC), summing to 87 s.", "BoltzTraP2, band interpolation and Boltzmann transport, 3 runs (14 atoms): from 3 s (4 bands, 77 irreducible k-points) to 4 s (6 bands, 497 irreducible k-points) on 4 vCPUs (AMD EPYC), summing to 10 s.", "Together these used 24 vCPU-minutes."]}}